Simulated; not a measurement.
{"property": "adsorption energy", "adsorbate": "SiH2(NEt2)2", "adsorbate_name": "bis(diethylamino)silane", "adsorbate_formula": "C8H22N2Si", "surface": "bare anatase TiO₂(101)", "series": ["Adsorption of the disubstituted silanes, SiH2X2, on bare anatase TiO₂(101), changing the group X", "Adsorption of SiH2(NEt2)2 on bare oxides, changing the oxide"], "definition": "The energy of the slab with one adsorbate, less those of the relaxed clean slab and the free adsorbate, so that a negative one means binding. It has no zero-point, thermal or spin–orbit term.", "method": "Plane-wave PAW DFT, with a dipole correction and Gaussian smearing of 0.01 eV, extrapolated to none. r²SCAN+rVV10 relaxed the slabs at a cutoff of 570 eV with the Γ point. rev-vdW-DF2, RPBE-D3, HSE06-D3 and ωB97M-V are self-consistent single points on those structures, at 510 eV (570 for ωB97M-V). D3 is the dftd3 library's, with zero damping for RPBE and Becke–Johnson damping for HSE06. The free adsorbate is in a box, at Γ, relaxed from a conformer that the learned potential OrbMol chose. The DFT code's cutoffs are the middle of a smooth edge, and its single points have its search for lower electronic states. The slab's runs have no spin, and that with the adsorbate was tested for a magnetic state.", "slab": "The slab was cut from the bulk crystal, with 4 corrugated layers, of which the lowest is held. Its back is bare and relaxed. Its pattern was then repeated in a wider cell. Its cell has 160 O and 80 Ti, and one adsorbate on one side, which is 0.52 per nm².", "search": "The learned potential PET-MAD with D3 and another learned potential proposed poses from 240 starts and 48 further moves. DFT took a few steps in 12 trials, and went on to relax 3. The search was for the whole molecule, and didn't look for its reactions, whose products may lie much lower. Starts were put in contact, so a barrier may lie between the gas and a structure here.", "known_errors": "Against 25 measured energies of small molecules on bare MgO, TiO₂ and ZnO, r²SCAN+rVV10 passed our check. It missed them by 0.12 eV on average (20% of their mean), always binding too strongly, and changes between like cases by 0.08 eV (23%). The other methods' errors in the energies were 9% in rev-vdW-DF2, 17% in RPBE-D3, 24% in HSE06-D3 and 19% in ωB97M-V. None of those adsorbates had Si, so this case counts as unchecked. In 76 adsorptions of molecules on silicon and, less often, its oxide and nitride, mostly weak ones, the mean differences from our values corrected to CCSD(T) were 8% (0.05 eV) for r²SCAN+rVV10, 10% for rev-vdW-DF2, 12% for ωB97M-V, 15% for RPBE-D3 and 17% for HSE06-D3. In 70 random cases, two searches that were at least as thorough as this one differed by over 0.05 eV in five (by up to 1.2 eV, or about 50%), and in a sixth only one of them found a minimum with the molecule whole. So a lower structure is missed in a few per cent or more. In 25 cases, 1.3 to 2 times the area moved the energy by 0.02 eV on average (1%), and 0.19 at most. In 27 cases on nine crystalline faces, a slab half as thick again moved it by 0.01 eV on average (1%) and 0.08 at most, but on rutile TiO₂(110) the thickness moved it by up to 0.3 eV (12%).", "doubts": ["Some of these results are doubtful; see the notes after them."], "adsorption_energy_eV": {"r²SCAN+rVV10": -1.33, "rev-vdW-DF2": -0.95, "RPBE-D3": -1.12, "HSE06-D3": -1.49, "ωB97M-V": -1.37}, "agreement": "The 5 functionals agree on the sign. They span 0.54 eV, or 41% of r²SCAN+rVV10's value.", "lower_product_from_another_start": {"about": "So in r²SCAN+rVV10 the whole adsorbate is at best metastable. The barrier to this wasn't calculated and may be high, and other products may lie lower.", "mesh": "This state may have a partly filled band, so it and the clean slab also had single points with a Γ-centred 3×3 mesh. Those raise its energy in r²SCAN+rVV10 by 0.16 eV (7% of the first value), and give the values here. A rise from filling a band belongs to this coverage, and would be smaller for a more dilute adsorbate.", "binding": "Its Si is bonded to 1 O of the surface. It has rearranged. Within the adsorbate 1 Si–H bond opened and 1 N–H bond formed.", "energy_from_the_same_zero_eV": {"r²SCAN+rVV10": -2.14, "rev-vdW-DF2": -2.02, "RPBE-D3": -2.11, "HSE06-D3": null, "ωB97M-V": null}, "why_null": {"HSE06-D3": "It was run only on the first mesh, which is too coarse for this state.", "ωB97M-V": "This state may have a partly filled band, which a hybrid with full exchange at long range doesn't suit."}, "the_same_on_the_first_mesh_which_is_too_coarse_eV": {"r²SCAN+rVV10": -2.3, "rev-vdW-DF2": -2.18, "RPBE-D3": -2.27, "HSE06-D3": -1.98, "ωB97M-V": null}}, "in_r²SCAN+rVV10": {"geometry": {"about": "A bond here is a distance within 0.4 Å of the sum of two covalent radii, or 0.3 Å with H.", "binding": "2 of its N are each bonded to 1 Ti of the surface; its Si is bonded to 1 O of the surface.", "bonds_to_the_surface": {"adsorbate N (which had bonds to 2 C and 1 Si) to surface Ti (which had bonds to 5 O)": {"ang": [2.18, 2.25], "bond_index_ICOBI": [0.55, 0.49]}, "adsorbate Si (which had bonds to 2 H and 2 N) to surface O (which had bonds to 2 Ti)": {"ang": [1.67], "bond_index_ICOBI": [0.71]}}, "height_of_its_lowest_N_over_the_outermost_O_ang": 1.42, "its_most_changed_bonds_free_and_adsorbed_ang": {"Si–N": [[1.711, 2.095], [1.713, 2.02]], "C–N": [[1.455, 1.496], [1.458, 1.498], [1.457, 1.491], [1.455, 1.479]], "Si–H": [[1.489, 1.471], [1.491, 1.477]]}, "largest_move_in_the_slab_but_for_H_ang": {"Ti": 0.39}, "shortest_distance_to_its_periodic_images_ang": 6.81}, "parts_of_the_energy_eV": {"straining_the_slab": 2.26, "straining_the_adsorbate": 4.31, "joining_the_two_in_those_shapes": -7.9}, "rVV10's_term_within_the_whole_eV": -0.85, "bader_charges_e": {"net_on_the_adsorbate's_atoms": 0.42, "at_its_closest_bonds_before_and_after": {"adsorbate Si (which had bonds to 2 H and 2 N)": [3.02, 2.98], "surface O (which had bonds to 2 Ti)": [-1.04, -1.44], "adsorbate N (which had bonds to 2 C and 1 Si)": [-1.55, -1.32], "surface Ti (which had bonds to 5 O)": [2.3, 2.33]}}, "dipole_of_the_free_adsorbate_debye": 1.08, "shift_of_the_vacuum_level_on_adsorption_eV": -0.63, "other_relaxed_structures_on_the_first_mesh": [{"binding": "1 of its H is bonded to 1 Ti of the surface.", "closest_bonds": ["adsorbate H (which had bonds to 1 Si) to surface Ti (which had bonds to 5 O), 2.10 Å"], "energy_from_the_same_zero_eV": -1.1}], "structure": {"about": "In Å, from the slab's nearest atom, with z along the outward normal.", "cell_ang": [[15.273, 0.0, 0.0], [-6.36, 12.664, 0.0], [0.0, 0.0, 37.0]], "adsorbate": ["Si -0.57 0.52 1.48", "H -1.89 1.15 1.62", "H 0.21 0.22 2.70", "C -0.60 3.09 3.65", "C -0.44 3.36 2.15", "N 0.40 2.38 1.39", "C 1.69 2.12 2.10", "C 2.64 3.28 2.36", "H -1.00 2.09 3.84", "H 0.33 3.20 4.20", "H -1.31 3.82 4.05", "H -1.42 3.36 1.69", "H -0.03 4.37 2.03", "H 1.45 1.66 3.06", "H 2.21 1.34 1.54", "H 2.13 4.14 2.80", "H 3.15 3.61 1.47", "H 3.39 2.94 3.07", "C -2.66 -1.18 3.60", "C -2.65 -1.50 2.11", "N -1.33 -1.35 1.47", "C -0.30 -2.21 2.13", "C -0.67 -3.67 2.34", "H -2.30 -0.17 3.79", "H -2.06 -1.87 4.18", "H -3.69 -1.24 3.97", "H -3.04 -2.51 1.94", "H -3.33 -0.82 1.60", "H 0.62 -2.13 1.54", "H -0.06 -1.77 3.10", "H -1.44 -3.79 3.10", "H -1.03 -4.16 1.44", "H 0.21 -4.21 2.69"], "nearest_atoms_of_the_slab": ["O 0.00 0.00 0.00", "Ti -1.27 -1.49 -0.71", "O -2.20 -5.34 -0.07", "Ti 0.74 3.48 -0.54", "O 1.79 4.83 0.07", "O -2.97 2.31 -0.10", "O -2.96 -0.51 -0.74", "O 1.96 1.98 -0.84", "O 4.70 2.23 -0.03", "O -0.14 -3.10 -0.71", "O -0.98 4.47 -0.63", "O 2.63 -2.82 -0.03", "O -4.99 -2.79 -0.05", "Ti 3.66 1.03 -0.93", "Ti -1.39 -4.47 -1.49", "O -0.48 2.18 -1.51", "O 4.29 4.66 -1.37", "Ti 1.58 -4.01 -0.92", "Ti -4.04 1.11 -0.96", "Ti -2.14 3.15 -1.52", "Ti -4.21 -1.91 -1.47", "O -2.49 -2.85 -1.37", "Ti 0.73 0.68 -1.65", "O 0.25 -5.45 -1.45", "O 2.33 -0.40 -1.47", "Ti 2.59 5.59 -1.41", "O -5.35 -0.38 -1.45", "O -0.92 7.31 -0.02"]}}, "orbital_levels_from_the_vacuum_eV": {"about": "A thin slab's edges differ from a thick crystal's, and may be those of either face. An empty level within 1.2 eV of the vacuum is left out.", "r²SCAN+rVV10": {"clean_slab_over_the_whole_zone": {"highest_filled": -7.74, "lowest_empty": -5.0}, "free_adsorbate": {"highest_filled": -4.99}, "with_the_adsorbate_on_the_mesh": {"highest_filled": -6.07, "lowest_empty": -4.37, "shares_of_those_on_the_adsorbate": [0.88, 0.0]}}, "HSE06": {"clean_slab_over_the_whole_zone": {"highest_filled": -8.47, "lowest_empty": -4.59}, "free_adsorbate": {"highest_filled": -5.65}, "with_the_adsorbate_on_the_mesh": {"highest_filled": -6.67, "lowest_empty": -3.99, "shares_of_those_on_the_adsorbate": [0.89, 0.0]}}}, "notes_on_the_results": {"doubts": ["It counts as whole, but has 1 Si–N bond stretched by over 18%, and so has gone part of the way to a reaction.", "In the product from another start the highest filled level lies on the slab, and in HSE06 is 3.7 eV above that of the clean one, when both are counted from the vacuum on the slab's far side. That is close to the clean one's gap on the relaxations' mesh (3.9 eV), given that a transfer of charge also shifts the bands. So electrons have probably gone into the slab's conduction band. That energy may then depend more than usual on the coverage and the functional, and a self-trapped state, which could be lower, wasn't searched for."]}, "runs_below": "They are those on the slab with its adsorbate, and any that ran out of memory. The references' had like inputs, and are left out with their warnings. The first steps were stopped after six on purpose, which the DFT code can call a failure.", "run_times": ["relaxations with a learned potential, and not DFT (273 atoms): 52 s on one shared H100.", "search for poses with the learned potential PET-MAD-S 1.6.0 and D3 (273 atoms): 5,300 s on 16 vCPUs (AMD EPYC).", "run in the DFT code that needed more memory, 8 runs: 85 to 563 s each on 8 vCPUs (AMD EPYC).", "r²SCAN+rVV10 first steps from several poses in the DFT code, 4 runs (273 atoms): 322 to 960 s each on 16 vCPUs (AMD EPYC).", "r²SCAN+rVV10 relaxation, 3 runs (273 atoms): 219 to 1,013 s each on 16 vCPUs (AMD EPYC).", "r²SCAN+rVV10 single point, 2 runs (273 atoms): 515 to 1,057 s each on 16 vCPUs (AMD EPYC, Intel Xeon).", "run in the DFT code that needed more memory: 375 s on 16 vCPUs (AMD EPYC).", "r²SCAN+rVV10 single point, 2 runs (273 atoms): 579 to 585 s each on 32 vCPUs (AMD EPYC).", "rev-vdW-DF2 and RPBE single points, 2 runs (273 atoms): 133 to 243 s each on 8 vCPUs (AMD EPYC).", "HSE06 single point, 2 runs (273 atoms): 35 to 37 s each on one H200.", "ωB97M-V single point, 2 runs (273 atoms): 74 to 171 s each on one H200.", "rev-vdW-DF2 single point (273 atoms): 229 s on 32 vCPUs (AMD EPYC).", "RPBE single point (273 atoms): 202 s on 32 vCPUs (AMD EPYC)."]}